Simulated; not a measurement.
{"formula": "Fe2PdBr6Cl2", "space_group": "P-3", "property": "refractive index and optical absorption", "method": {"name": "r²SCAN+U+rVV10 by independent particles, moved to HSE06's gap, without excitons, local fields, phonons or spin–orbit coupling", "program": "dft", "known_error": "We have no test on magnets, and in our tests on 54 other crystals with direct gaps over 1.2 eV, it missed the refractive index measured below the gap by 3% on average."}, "notes": ["In a magnet one shift for all transitions is crude, and those within an ion's own shell, which colour many such crystals, are missing. Local fields would lower the index and the absorption most for light polarised perpendicular to its layers. In our tests on four layered semiconductors, that index less the one within the layers was 0.2 to 0.6 too high, so a large birefringence may be half the real one, and a small one many times too small or of the wrong sign.", "The onsets share the error of HSE06's gap. In our tests on 44 magnetic insulators of 3d metals, HSE06 missed the measured gap, mostly an edge of absorption, by 0.7 eV on average, and was usually too wide.", "Coordinates of k are in the reciprocal axes of the conventional cell.", "The remaining notes are on the crystal's structure and ground state.", "r²SCAN+U+rVV10 can choose the wrong magnetic order, or give one to a crystal that really has none."], "caution": "The crystal's structure or ground state is in some doubt; see the notes after the results.", "structure": {"cell": {"a": 6.521, "c": 8.987}, "sites": [["Fe", "2d", "1/3", "2/3", 0.2582], ["Pd", "1a", 0, 0, 0], ["Br", "6g", -0.01, 0.3191, 0.1722], ["Cl", "2d", "1/3", "2/3", 0.4965]], "relaxed_in": "r²SCAN+U+rVV10 (U = 2.5 eV on Fe)", "starting_structure": "a calculated one from the Alexandria database"}, "values": {"refractive_index_at_long_wavelengths": 2.21, "electronic_permittivity": 4.9, "refractive_index_at_589_nm": 2.65, "refractive_index_at_589_nm_by_polarisation": {"across c": 2.7, "along c": 2.54}, "birefringence_at_long_wavelengths": 0.032, "birefringence_at_589_nm": 0.163, "abbe_number": null, "onset_of_direct_absorption_at_1_per_μm_eV": 2.34, "onset_above_band_gap_eV": 0.28, "onset_of_direct_absorption_at_10_per_μm_eV": 2.39, "direct_absorption_at_589_nm_per_μm": 0, "efficiency_of_an_ideal_solar_cell_0.5_μm_thick_by_direct_absorption_percent": 13.4}, "ground_state": {"method": "r²SCAN+U+rVV10", "program": "dft", "energy_above_hull_meV_per_atom": 98, "magnetic_order": "ferrimagnetic"}, "notes_on_the_results": {"notes": ["Every transition is moved up by 0.79 eV, which makes the least direct gap 2.34 eV, as in HSE06. The band gap in HSE06 is 2.06 eV, and without a phonon or the flip of a spin nothing is absorbed between the two.", "The transition across r²SCAN+U+rVV10's least direct gap, at a point near k = (0.56, −0.15, 0.44), is weak: its Kane energy 2|p|²/m is 0.15 eV, as a mean over polarisations (0.21 across c and 0.01 along c). The first transition at that point whose mean Kane energy is 1 eV or more lies 1.39 eV higher. But absorption is strong just above that gap, so the transition across the least direct gap doesn't describe the edge.", "The polarisations' onsets lie close together: their spread, from where one reaches 1 per μm to where all do, is 0.04 eV.", "Up to 9 eV, the mean ε₂, smoothed by 0.1 eV, has peaks of 6.6 at 2.7 eV, 5.2 at 3.7 eV and 1.1 at 6.0 eV.", "The mean index rises by 0.4240 from 656 to 486 nm, for an Abbe number of 3.9, which doesn't count, since the crystal absorbs at or near those wavelengths.", "Sunlight (AM1.5G) offers 13.4 mA/cm² above the band gap of 2.06 eV, of which a film 500 nm thick on a mirror, with no reflection at its front, absorbs 8.3 by direct transitions. With only the radiative loss of a perfect absorber with that gap, a film's efficiency would be 13.4%.", "The remaining notes are on the crystal's structure and ground state.", "The crystal has moments on Pd, which has no U, and in our tests on such compounds the gap in r²SCAN+U+rVV10 was typically a third of HSE06's."]}, "run_times": {"this_property": ["HSE06 single point with band energies (11 atoms, 24 k-points, bands at 2 k-points, spin-polarised): 23 s on 16 vCPUs (AMD EPYC).", "r²SCAN+U+rVV10 single point with independent-particle optics (11 atoms, 150 k-points, 75-point k-mesh for the optics, 131 bands, k·p interpolation between the k-points, spin-polarised): 53 s on 16 vCPUs (Intel Xeon).", "r²SCAN+U+rVV10 single point with independent-particle optics (11 atoms, 150 k-points, 1 k-point for the optics, 37 empty bands, spin-polarised): 46 s on 16 vCPUs (AMD EPYC).", "Together these used 33 vCPU-minutes."]}}